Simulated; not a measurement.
{"formula": "FeCuZn2", "space_group": "R-3m", "property": "optical response and colour of a metal", "method": {"name": "r²SCAN", "program": "dft", "known_error": "In our tests on 21 metals, its reflectance near 633 nm missed the measured one by 4 percentage points in the median, but by 19 to 28 in copper, TiN and AuAl₂, and in an earlier test by 38 in VN."}, "notes": ["The spectrum is that of independent particles, without local fields or spin–orbit coupling. The free electrons' damping isn't calculated, but taken as 0.1 eV. The transitions between bands are smeared by 0.1 eV, and their lifetimes, which would smooth peaks and dips, are left out.", "A reflectance is a flat surface's at normal incidence, and the colour is that of its mirror reflection in daylight. They and ε are means over polarisations. The film is free-standing and has that mean ε, and the sunlight is AM1.5G. The sphere is far smaller than the wavelength, and a value for a range is a mean over photon energy.", "r²SCAN puts the filled d bands of Cu too high, so any transitions from them begin too low, in a true metal by some tenths of an eV. These are the figures of the magnetic order that is given, and can change much with that order. The plasma energy and colour can be far off if the moments are false.", "The lowest plasmon is taken as the first energy at which ε₁ rises through zero with an ε₂ under 2, or under 5 if that zero is sharp. The strongest peak of energy loss can lie far higher. Over 8 eV ε₁ often grazes zero, so the plasmon can be many eV wide, and another zero could have counted. Its energy hasn't been tested against measurement.", "The remaining notes are on the crystal's structure and ground state.", "r²SCAN puts the magnetic metals Cr, Fe and Co too low in energy beside many of their compounds, so one that has been made can seem unstable, most of all where that element is among its competing phases.", "r²SCAN can give a metal moments that are too large, or that the real one lacks, and can choose the wrong order."], "structure": {"cell": {"a": 2.625, "c": 25.414}, "sites": [["Fe", "3a", 0, 0, 0], ["Cu", "3b", 0, 0, 0.5], ["Zn", "6c", 0, 0, 0.2493]], "relaxed_in": "r²SCAN", "starting_structure": "a calculated one from the Alexandria database"}, "values": {"unscreened_plasma_energy_of_free_electrons_eV": 4.79, "least_unscreened_plasma_energy_over_polarisations_eV": 3.31, "polarisation_of_plasmon_and_onset": "across c", "lowest_plasmon_eV": 13.25, "interband_onset_eV": null, "reflectance_percent": {"450 nm": 56, "550 nm": 61, "633 nm": 64, "650 nm": 67}, "permittivity_at_633_nm": {"ε1": -9.4, "ε2": 16}, "interband_ε2": {"0.5 eV": 79, "0.75 eV": 59, "1 eV": 70, "1.25 eV": 45, "1.5 eV": 30, "2 eV": 15, "3 eV": 14, "5 eV": 6.3}, "plasmonic_quality_−ε1/ε2_at_633_nm": 0.6, "colour_CIELAB": {"L*": 82, "a*": 1, "b*": 3, "C*": 4}, "sunlight_absorbed_by_an_opaque_piece_percent": 31, "daylight_through_a_10_nm_film_percent": 24, "width_of_hyperbolic_range_eV": 0.0, "absorption_of_a_small_sphere_in_water_um2_per_um3": {"400 to 700 nm": 16, "700 to 1350 nm": 3.4}, "mean_interband_ε2_from_800_to_2500_nm": 55}, "ground_state": {"method": "r²SCAN", "program": "dft", "energy_above_hull_meV_per_atom": 83, "magnetic_order": "antiferromagnetic"}, "notes_on_the_results": {"notes": ["The free electrons' plasma energy is 4.79 eV (5.4 across c and 3.3 along c). The plasmon is given for light polarised across c, where the crystal conducts best. With the transitions between bands, the lowest plasmon lies at 13.25 eV, where that polarisation's ε₁ rises through zero and ε₂, with the free electrons' part, is 1.3.", "For light polarised across c, the ε₂ of the transitions between bands is already over 1 at 0.3 eV, the lowest energy that is looked at, so no onset is given. A clear window, in which it stays under 1 just above the plasmon, is looked for only where the plasmon lies under 5 eV.", "At 633 nm, by axis, ε is −5.7 + 17i across c and −17 + 14i along c. Depending on the polarisation, it reflects 58% across c and 76% along c, a contrast of 18 points.", "The absorption of a small sphere of it in water has no strong, clear peak between 0.5 and 5 eV, but rises to 83 μm² per μm³ by 5 eV. The sphere's plasmon needs ε₁ near −3.5 and a small ε₂.", "From 0.56 eV to 1.02 eV, ε₁ is negative for one polarisation and positive for another. But to count as hyperbolic it has to be larger in size than ε₂ in both, and no such range is 0.05 eV wide. Within that stretch it comes nearest at 0.88 eV, where ε is −33 + 49i across c and 32 + 88i along c."]}, "run_times": {"this_property": ["r²SCAN single point with independent-particle optics (8 atoms, 2,700 k-points, 104 bands, k·p interpolation between the k-points, spin-polarised): 97 s on 16 vCPUs (AMD EPYC)."]}}